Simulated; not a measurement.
{"case": "Ni in place of Ti at the interface of Ti₃SiC₂(0001) on 4H-SiC(0001)", "method": "The results below are calculated by density functional theory, and not measured. Each follows the name of its functional. The learned potential PET-MAD relaxed 27 starting structures. From its lowest, r²SCAN in our DFT code (PAW, 500 eV, Gaussian smearing of 0.1 eV) relaxed 2 to 0.02 eV/Å on a shifted 4×4 k-mesh, and gave the listed sites' values on 8×8. The slab has a dipole correction. Its two ends are held, at the distance that PET-MAD's relaxation or else the clean cell gave, unless r²SCAN's stress across it was over 0.3 GPa and so reset that. HSE06, also in our DFT code, ran on the whole cell at r²SCAN's structures. Its value is its difference from r²SCAN on 4×4, added to r²SCAN's. For 2 of HSE06's sites our DFT code warned that a state with a gap or unpaired electrons might lie lower, which wasn't pursued. Band edges are the bulk crystal's in the same functional, placed in the cell by the potential at its atoms. A site has spin only where a moment is given. Nothing has spin–orbit coupling.", "check_against_measurements": "Too few measurements were found to check this method on compounds: r²SCAN missed 5 measured shifts of the barrier, all but one by hydrogen at an unknown density, by 0.06 eV (root mean square), against 0.14 eV for guessing no change. At contacts on Si and Ge the same method failed its checks of both segregation energies and shifts. No measurement tested a segregation or partition energy at a contact on a compound, which site is lowest, the barriers themselves, or any value in HSE06 or at the lower density.", "numerical_checks": "In 24 cases at contacts, r²SCAN single points in VASP came within 0.08 eV of our DFT code's for one segregation energy each and any shift, and a finer k-mesh moved those by up to 0.04 eV. A longer search found no lower site for that energy but for a form of Se in Si that only a dense sheet can take. A slab thinner by a fifth moved four dopants' energies at one contact by up to 0.07 eV from the semiconductor's interior and 0.13 eV from the metal's.", "limits": "This is one ordered interface at 0 K, with one dopant atom in each cell. It has no steps, dislocations, vacancies, clusters or second phases, which can dominate a real sample, and nothing tests whether so much of the dopant would dissolve.", "interface": "Calculated figures here are r²SCAN's, unless another method is named. Ti₃SiC₂ (MAX phase, space group P6_3/mmc, with a = 3.07 and c = 17.68 Å before straining) is laid with its (0001) face on 4H-SiC(0001), and its [1 0 −1 0] direction along the semiconductor's [1 0 −1 0]. The semiconductor has r²SCAN's own lattice, and the contact is strained to fit it, by +0.3% both along that direction and across it. This orientation was picked because it fits a small cell, and needn't be the one in which a real film grows. The 4H-SiC ends in a plane of 4 Si. The next plane has 4 Ti, and the one over it 4 C. The bonds from the semiconductor to the contact, up to 1.2 times the sum of the covalent radii, are 12 Si–Ti of 2.72 Å and 4 C–Ti of 2.70 Å. The contact's interior is taken around its first Si plane, and so has only the Ti sites next to Si. The slab has 23 Å of the semiconductor under 16 Å of the contact. The contact's far face is held on the strained crystal's sites, and is covered by 4 hydrogen atoms, since it turned magnetic when bare. Hydrogen closes every bond of the semiconductor's far face. A thick or doped crystal would screen the semiconductor's polarisation, but this slab doesn't, so an electron's energy falls by 0.024 eV for each Å of depth. The learned potential PET-MAD searched over where the contact begins and how the two lie, and r²SCAN relaxed 3 of its lowest structures. The lowest of those was taken, with chemical potentials in the middle of their range. Short anneals with that potential then found no lower arrangement of the same atoms. The search may have missed a lower structure, and kept only abrupt ones, so any mixing or further reaction of the two crystals is left out. The structure wasn't compared with a measured one.", "definitions": "The segregation energy is that of the cell with Ni on the lowest site found at the interface, less that with it on the lowest found in one side's interior, both in place of Ti. It is negative where the dopant prefers the interface, which reaches from about 2.6 Å under the boundary to 4.1 Å over it. The boundary is the height at which 4H-SiC, below, meets Ti₃SiC₂. The energies in sites count from that lowest site at the interface. Every cell is neutral and has one dopant, so in an interior too the dopants form a sheet. Its carriers can pass to the other side, 1 to 2 nm away, so that reference isn't a bulk crystal's at a set Fermi level. The shift is the doped cell's barrier for electrons less the clean cell's, from the electrostatic potential at the deep atoms of each side, so that it includes any band bending in the first 1 to 2 nm. The barrier for holes changes by as much the other way. A barrier lies between the Fermi level and a band edge of bulk 4H-SiC, and is negative where the Fermi level is in that band. It wasn't tried in place of C or Si or as an interstitial, where it may lie lower.", "warnings": ["There is no value at a lower density, so how far the results are from a lone dopant's is untested.", "Some of these results are doubtful; see the notes after them."], "dopant_density_in_1e14_per_cm2": 3.05, "segregation_energy_eV": {"from the interior of Ti₃SiC₂": {"r2SCAN": 0.19, "HSE06": null}}, "electron_barrier_shift_eV": {"r2SCAN": -0.08, "HSE06": null}, "lowest_site_at_the_interface": {"relaxed_in": "r2SCAN", "place": "the first atomic layer of Ti₃SiC₂", "sort": "in place of Ti", "height_over_the_boundary_A": 1.2, "neighbours": "3 C at 2.02 Å, 9 Ti at 2.80 to 3.08 Å and 3 Si at 2.83 Å", "replaces_atom": 87, "moment_muB": {"r2SCAN": 1.9}}, "barriers_eV": {"r2SCAN": {"clean": {"for electrons": 1.03, "for holes": 1.57}, "doped": {"for electrons": 0.95, "for holes": 1.65}}, "HSE06": {"clean": {"for electrons": 1.17, "for holes": 1.96}}}, "sites": [{"relaxed_in": "r2SCAN", "place": "the first atomic layer of Ti₃SiC₂", "sort": "in place of Ti", "height_over_the_boundary_A": 1.2, "neighbours": "3 C at 2.02 Å, 9 Ti at 2.80 to 3.08 Å and 3 Si at 2.83 Å", "replaces_atom": 87, "moment_muB": {"r2SCAN": 1.9}, "counts_as_the_interface": true, "energy_eV": {"r2SCAN": 0.0, "HSE06": null}, "electron_barrier_shift_eV": {"r2SCAN": -0.08, "HSE06": null}}, {"relaxed_in": "r2SCAN", "place": "the interior of Ti₃SiC₂", "sort": "in place of Ti", "height_over_the_boundary_A": 9.9, "neighbours": "3 C at 2.09 to 2.10 Å, 3 Si at 2.51 to 2.53 Å and 9 Ti at 2.90 to 3.08 Å", "replaces_atom": 105, "moment_muB": {"r2SCAN": 1.1}, "counts_as_the_interface": false, "energy_eV": {"r2SCAN": -0.19, "HSE06": null}}], "change_in_an_electrons_potential_energy": {"about": "In r²SCAN, with the dopant on that lowest site: the median over the other atoms in slices of 4 Å, against the deep atoms of 4H-SiC.", "height_over_the_boundary_A": [-24, -22, -18, -14, -10, -6, -2, 2, 6, 10, 13, 17], "eV": [-0.01, 0.0, 0.0, 0.0, 0.01, 0.02, -0.06, -0.02, 0.09, 0.09, 0.08, 0.07]}, "why_null": ["For HSE06's segregation energy from Ti₃SiC₂, HSE06's shift, an energy in sites and a shift in sites: the metal took on a moment far from the dopant, which the clean cell wasn't allowed."], "structures": {"about": "Cartesian positions in Å, both relaxed in r²SCAN. The doped one has the lowest site at the interface, and began from PET-MAD's relaxed structure. Atoms count from 1.", "cell": [[6.1552, 0.0, 0.0], [-3.0776, 5.3306, 0.0], [0.0, 0.0, 56.535]], "boundary_z": 31.9, "held_atoms": [1, 2, 9, 10, 17, 18, 25, 26, 33, 34, 35, 36, 109, 110, 116, 117, 123, 124, 130, 131, 133, 134, 135, 136], "clean": ["C -0.002 3.566 7.616", "Si 1.537 4.454 8.207", "C 1.536 4.454 10.091", "Si -0.002 0.012 10.726", "C -0.003 0.012 12.617", "Si 1.536 4.454 13.245", "C 1.536 4.454 15.129", "Si -0.003 3.566 15.763", "C 1.537 0.900 7.616", "Si 3.075 1.789 8.207", "C 3.075 1.789 10.091", "Si -1.541 2.677 10.726", "C -1.541 2.677 12.617", "Si 3.075 1.789 13.245", "C 3.075 1.789 15.129", "Si 1.536 0.900 15.763", "C 3.075 3.566 7.616", "Si -1.541 4.454 8.207", "C -1.541 4.454 10.091", "Si 3.075 0.012 10.726", "C 3.075 0.012 12.617", "Si -1.541 4.454 13.245", "C -1.541 4.454 15.129", "Si 3.075 3.565 15.763", "C 4.614 0.900 7.616", "Si -0.002 1.789 8.207", "C -0.002 1.789 10.091", "Si 1.536 2.677 10.726", "C 1.536 2.677 12.617", "Si -0.003 1.789 13.245", "C -0.003 1.789 15.129", "Si 4.614 0.900 15.763", "H -0.002 3.566 6.517", "H 1.537 0.900 6.517", "H 3.075 3.566 6.517", "H 4.614 0.900 6.517", "C -0.003 3.565 17.654", "Si 1.536 4.454 18.282", "C 1.536 4.454 20.166", "Si -0.003 0.011 20.800", "C -0.002 0.011 22.691", "Si 1.537 4.453 23.319", "C 1.537 4.453 25.203", "Si -0.002 3.565 25.838", "C -0.001 3.564 27.730", "Si 1.538 4.453 28.356", "C 1.538 4.452 30.233", "Si 0.000 0.010 30.877", "C 1.536 0.900 17.654", "Si 3.075 1.788 18.282", "C 3.075 1.788 20.166", "Si -1.541 2.677 20.800", "C -1.541 2.676 22.691", "Si 3.075 1.788 23.319", "C 3.076 1.788 25.203", "Si 1.537 0.899 25.838", "C 1.538 0.899 27.730", "Si 3.077 1.787 28.355", "C 3.077 1.787 30.232", "Si -1.539 2.675 30.877", "C 3.075 3.565 17.654", "Si -1.542 4.454 18.281", "C -1.541 4.454 20.166", "Si 3.075 0.011 20.800", "C 3.075 0.011 22.691", "Si -1.541 4.453 23.319", "C -1.541 4.453 25.203", "Si 3.076 3.565 25.838", "C 3.076 3.564 27.730", "Si -1.540 4.453 28.356", "C -1.539 4.452 30.233", "Si 3.077 0.010 30.877", "C 4.614 0.900 17.654", "Si -0.003 1.788 18.282", "C -0.003 1.788 20.166", "Si 1.536 2.677 20.801", "C 1.536 2.676 22.691", "Si -0.002 1.788 23.319", "C -0.002 1.788 25.203", "Si 4.615 0.899 25.838", "C 4.615 0.899 27.730", "Si -0.001 1.787 28.355", "C 0.000 1.787 30.232", "Si 1.538 2.675 30.877", "Ti 0.002 0.009 35.308", "Ti 3.081 3.563 37.697", "Ti -1.539 4.452 32.931", "C -1.536 4.451 36.610", "C 3.080 3.563 34.055", "Ti -1.537 2.675 35.308", "Ti 4.619 0.898 37.697", "Ti 0.000 1.787 32.931", "C 0.003 1.786 36.610", "C 4.619 0.898 34.055", "Ti 3.080 0.009 35.308", "Ti 0.003 3.563 37.697", "Ti 1.539 4.452 32.931", "C 1.542 4.451 36.610", "C 0.002 3.563 34.055", "Ti 1.541 2.675 35.308", "Ti 1.542 0.898 37.697", "Ti 3.078 1.787 32.931", "C 3.080 1.786 36.610", "C 1.541 0.898 34.055", "Ti 3.086 3.561 41.746", "Si 0.005 0.009 39.733", "C -1.529 4.449 42.856", "Ti 0.011 0.006 44.130", "Ti -1.525 4.447 46.520", "Si 0.014 0.005 48.549", "C 3.089 3.560 45.419", "Ti 4.625 0.896 41.746", "Si -1.534 2.674 39.733", "C 0.010 1.784 42.856", "Ti -1.528 2.672 44.130", "Ti 0.014 1.782 46.520", "Si -1.525 2.670 48.549", "C 4.628 0.894 45.419", "Ti 0.008 3.561 41.746", "Si 3.082 0.009 39.733", "C 1.548 4.449 42.856", "Ti 3.088 0.006 44.130", "Ti 1.553 4.447 46.520", "Si 3.092 0.005 48.549", "C 0.011 3.560 45.419", "Ti 1.547 0.896 41.746", "Si 1.544 2.674 39.733", "C 3.087 1.784 42.856", "Ti 1.550 2.672 44.130", "Ti 3.092 1.782 46.520", "Si 1.553 2.670 48.549", "C 1.550 0.894 45.419", "H 0.014 0.005 50.035", "H -1.525 2.670 50.035", "H 3.092 0.005 50.035", "H 1.552 2.670 50.035"], "doped": ["C -0.002 3.566 7.616", "Si 1.537 4.454 8.206", "C 1.538 4.454 10.091", "Si -0.001 0.012 10.726", "C 0.000 0.011 12.617", "Si 1.539 4.453 13.244", "C 1.539 4.453 15.129", "Si 0.001 3.564 15.763", "C 1.537 0.900 7.616", "Si 3.075 1.789 8.206", "C 3.076 1.789 10.091", "Si -1.540 2.677 10.726", "C -1.539 2.676 12.617", "Si 3.077 1.788 13.244", "C 3.078 1.787 15.129", "Si 1.540 0.899 15.763", "C 3.075 3.566 7.616", "Si -1.541 4.454 8.206", "C -1.540 4.454 10.091", "Si 3.077 0.012 10.726", "C 3.077 0.011 12.617", "Si -1.539 4.453 13.244", "C -1.538 4.453 15.129", "Si 3.078 3.564 15.763", "C 4.614 0.900 7.616", "Si -0.002 1.789 8.206", "C -0.001 1.789 10.091", "Si 1.538 2.677 10.726", "C 1.538 2.676 12.617", "Si 0.000 1.788 13.244", "C 0.001 1.787 15.129", "Si 4.617 0.899 15.763", "H -0.002 3.566 6.516", "H 1.537 0.900 6.516", "H 3.075 3.566 6.516", "H 4.614 0.900 6.516", "C 0.002 3.564 17.654", "Si 1.541 4.452 18.281", "C 1.542 4.452 20.166", "Si 0.003 0.009 20.800", "C 0.004 0.009 22.691", "Si 1.543 4.452 23.318", "C 1.544 4.453 25.203", "Si 0.009 3.560 25.836", "C 0.012 3.558 27.726", "Si 1.545 4.448 28.366", "C 1.547 4.451 30.259", "Si 0.040 -0.011 30.889", "C 1.541 0.899 17.654", "Si 3.079 1.787 18.281", "C 3.080 1.787 20.166", "Si -1.536 2.675 20.800", "C -1.535 2.675 22.691", "Si 3.082 1.785 23.318", "C 3.084 1.785 25.203", "Si 1.544 0.901 25.837", "C 1.545 0.903 27.726", "Si 3.082 1.786 28.367", "C 3.086 1.784 30.259", "Si -1.531 2.710 30.889", "C 3.079 3.564 17.654", "Si -1.537 4.452 18.281", "C -1.536 4.452 20.166", "Si 3.080 0.009 20.800", "C 3.081 0.009 22.691", "Si -1.535 4.451 23.320", "C -1.534 4.451 25.206", "Si 3.079 3.560 25.837", "C 3.078 3.558 27.726", "Si -1.532 4.450 28.322", "C -1.531 4.450 30.171", "Si 3.054 -0.011 30.889", "C 4.618 0.899 17.654", "Si 0.002 1.787 18.281", "C 0.003 1.787 20.166", "Si 1.542 2.675 20.801", "C 1.542 2.674 22.693", "Si 0.003 1.785 23.318", "C 0.003 1.785 25.203", "Si 4.621 0.897 25.844", "C 4.623 0.897 27.744", "Si 0.008 1.786 28.366", "C 0.007 1.784 30.259", "Si 1.546 2.673 30.871", "Ti 0.017 0.003 35.297", "Ti 3.090 3.562 37.700", "Ni -1.531 4.450 33.125", "C -1.530 4.450 36.588", "C 3.065 3.548 34.039", "Ti -1.528 2.681 35.297", "Ti 4.626 0.896 37.696", "Ti 0.001 1.780 32.921", "C 0.010 1.781 36.600", "C 4.626 0.896 34.058", "Ti 3.081 0.002 35.296", "Ti 0.006 3.563 37.699", "Ti 1.547 4.459 32.921", "C 1.551 4.451 36.600", "C 0.031 3.548 34.040", "Ti 1.549 2.673 35.284", "Ti 1.549 0.892 37.700", "Ti 3.095 1.779 32.921", "C 3.089 1.783 36.604", "C 1.549 0.921 34.039", "Ti 3.091 3.559 41.748", "Si -0.003 0.015 39.727", "C -1.526 4.448 42.855", "Ti 0.013 0.005 44.131", "Ti -1.525 4.447 46.520", "Si 0.014 0.005 48.549", "C 3.091 3.559 45.422", "Ti 4.630 0.893 41.751", "Si -1.518 2.664 39.726", "C 0.015 1.782 42.860", "Ti -1.525 2.670 44.131", "Ti 0.014 1.782 46.520", "Si -1.525 2.670 48.549", "C 4.630 0.894 45.422", "Ti 0.015 3.558 41.750", "Si 3.101 0.002 39.726", "C 1.553 4.446 42.860", "Ti 3.092 0.005 44.131", "Ti 1.553 4.447 46.520", "Si 3.092 0.005 48.549", "C 0.013 3.559 45.422", "Ti 1.552 0.894 41.748", "Si 1.539 2.678 39.723", "C 3.090 1.783 42.857", "Ti 1.553 2.670 44.131", "Ti 3.092 1.782 46.520", "Si 1.553 2.670 48.549", "C 1.552 0.894 45.422", "H 0.014 0.005 50.035", "H -1.525 2.670 50.035", "H 3.092 0.005 50.035", "H 1.552 2.670 50.035"]}, "notes_on_the_results": {"warnings": ["The clean cell has a built-in field, so its band edges are followed to the boundary, and in r²SCAN its barriers change by 0.02 eV for each Å by which that is placed differently.", "In r²SCAN Ni lies lower inside Ti₃SiC₂ than on any site that was found at the interface."]}, "run_times": ["r²SCAN relaxation in our DFT code, 6 runs (136 atoms): 79 to 423 s each on 16 vCPUs (AMD EPYC).", "search of the dopant's sites with the learned potential PET-MAD (136 atoms): 148 s on 16 vCPUs (AMD EPYC).", "r²SCAN single point in our DFT code, 2 runs (136 atoms): 454 to 531 s each on 32 vCPUs (AMD EPYC).", "r²SCAN single point in our DFT code, 8 runs (136 atoms): 63 to 335 s each on 16 vCPUs (AMD EPYC).", "HSE06 single point in our DFT code, 5 runs (136 atoms): 215 to 620 s each on 32 vCPUs (AMD EPYC).", "HSE06 single point in our DFT code (136 atoms): 201 s on 16 vCPUs (AMD EPYC).", "run in our DFT code that needed a larger machine (136 atoms): 837 s on 32 vCPUs (AMD EPYC).", "HSE06 single point in our DFT code (136 atoms): 1,193 s on 60 vCPUs (Intel Xeon).", "r²SCAN band edges of a bulk crystal in our DFT code, 2 runs (8 atoms): 7 s each on 16 vCPUs (AMD EPYC).", "HSE06 band edges of a bulk crystal in our DFT code (8 atoms): 13 s on 16 vCPUs (AMD EPYC)."]}